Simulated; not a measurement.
{"formula": "ZnSb2O6", "space_group": "P4_2/mnm", "property": "elastic stiffness", "method": {"name": "r²SCAN, from the stresses under strains of about 1% with the atoms relaxed, at 0 K", "program": "dft", "known_error": "In our tests of r²SCAN on semiconductors and insulators without moments, the bulk modulus was typically 6% from the measured one (167 crystals), and the shear modulus 4%, mostly too high (57)."}, "notes": ["The constants are the independent ones, in Voigt's notation, with x along a and y in the plane of a and b.", "The first three moduli are a polycrystal's, as Hill's means of Reuss's and Voigt's bounds, and they give the sound speeds and the Debye temperature. The hydrostatic bulk modulus is a single crystal's, in the limit of zero pressure. The minimum conductivity is Cahill's estimate of what vibrations alone would carry in the same solid fully disordered, at high temperature, and isn't the crystal's.", "An elastically stable crystal can still have unstable vibrations.", "The values leave out spin–orbit coupling.", "The remaining notes are on the crystal's structure and ground state.", "The gap of an oxide of Zn, Cd, In or tetravalent Sn in r²SCAN is often half the real one."], "structure": {"cell": {"a": 4.682, "c": 9.294}, "sites": [["Zn", "2a", 0, 0, 0], ["Sb", "4e", 0, 0, 0.3322], ["O", "4f", 0.3111, 0.3111, 0], ["O", "8j", 0.3007, 0.3007, 0.3267]], "relaxed_in": "r²SCAN", "starting_structure": "a measured one from the Crystallography Open Database"}, "values": {"bulk_modulus_GPa": 197, "shear_modulus_GPa": 96.4, "young_modulus_GPa": 249, "poisson_ratio": 0.29, "elastically_stable": true, "elastic_constants_GPa": {"C11": 252, "C12": 162, "C13": 139, "C33": 413, "C44": 93.8, "C66": 187}, "density_g_per_cm3": 6.6, "hydrostatic_bulk_modulus_GPa": 193, "bulk_modulus_bounds_GPa": [193, 200], "shear_modulus_bounds_GPa": [86.3, 107], "universal_anisotropy_index": 1.2, "bulk_over_shear_modulus": 2.04, "young_moduli_along_x_y_z_GPa": [141, 141, 319], "linear_compressibilities_along_x_y_z_per_TPa": [2.07, 2.07, 1.02], "longitudinal_sound_speed_km_per_s": 7.02, "transverse_sound_speed_km_per_s": 3.82, "mean_sound_speed_km_per_s": 4.26, "debye_temperature_K": 565, "minimum_lattice_thermal_conductivity_W_per_m_K": 1.6}, "measured": ["The measured Debye temperature is 539 ± 30 K, from the low-temperature heat capacity, on a polycrystal (Rebello et al., arXiv:1306.3961, 2013).", "Measured: Debye temperature 539 K (tetragonal trirutile, ceramic, calorimetric, heat capacity).", "Measured: density 6.64 g/cm³ (ordonezite).", "Measured: density 6.73 g/cm³ (ordoñezite, calculated from X-ray cell).", "Measured: density 6.75 g/cm³ (tetragonal, C4 type)."], "ground_state": {"method": "r²SCAN", "program": "dft", "energy_above_hull_meV_per_atom": 0, "magnetic_order": "none"}, "run_times": {"this_property": ["r²SCAN relaxation in a fixed cell for the elastic constants, 4 runs (18 atoms, 100 k-points): from 5 s (2 steps) to 31 s (5 steps) on 16 vCPUs, summing to 78 s.", "r²SCAN relaxation in a fixed cell for the elastic constants (18 atoms, 100 k-points, 5 steps): 10 s on one H100 GPU.", "Together these used 21 vCPU-minutes and 10 s of an H100."]}}